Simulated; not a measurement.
{"formula": "LiNpSn2Br8", "space_group": "P2/m", "property": "Mössbauer parameters", "of": {"nucleus": "237Np"}, "method": {"name": "r²SCAN", "program": "dft", "known_error": "In our tests its isomer shifts missed 6 measured ones by 6 mm/s on average, of a range of 92."}, "notes": ["The parameters are for atoms at rest. They are calculated with harder PAW data than usual. Velocities are for the γ ray of 59.54 keV. They are calculated without the U, on the structure and in the magnetic order that r²SCAN+U gave. The coupling is eQVzz, for the ground level's tabulated quadrupole moment Q of +3886 mb (Stone, IAEA, INDC(NDS)-0833, 2021).", "The isomer shift is against NpAl₂, from the density at the nucleus by a straight line that is fitted to the measured shifts of 6 sites. So few sites, of which only one is in a metal, make the known error itself unsure. The one of Np(VI) was missed by 16 mm/s when it was left out of the fit. We haven't compared this nucleus's calculated couplings with measured ones.", "Spin–orbit coupling is left out, which can move the gradients at and beside Np and Sn. In our tests it moved some heavy elements' by next to nothing, and Bi's in Bi₂Se₃ by over half.", "The gradients are those of the magnetic state, whose order, uneven filling of the orbitals or slight distortion can give a site a gradient or an asymmetry that the structure's symmetry forbids.", "The remaining notes are on the crystal's structure and ground state.", "The ground state's moments on neptunium are the spins alone, without the orbital moments that spin–orbit coupling brings. The real moments on neptunium, and their order, may be quite different, or they may vanish.", "With spin–orbit coupling a gap in r²SCAN+U is usually too narrow, so it needn't be nearer the real one than the gap without.", "r²SCAN+U can choose the wrong magnetic order, or give one to a crystal that really has none."], "caution": "The crystal's structure or ground state is in some doubt; see the notes after the results.", "values": {"sites": {"Np": {"isomer_shift_mm_per_s": 30, "quadrupole_coupling_mm_per_s": null}}}, "structure": {"cell": {"a": 6.722, "b": 8.509, "c": 7.158, "beta": 92.54}, "sites": [["Li", "1a", 0, 0, 0], ["Np", "1b", 0, 0.5, 0], ["Sn", "2l", 0.5, 0.2383, 0.5], ["Br", "2m", 0.2633, 0, 0.6566], ["Br", "2n", 0.2363, 0.5, 0.671], ["Br", "4o", 0.2334, 0.2351, 0.1502]], "relaxed_in": "r²SCAN+U (U = 1 eV on Np)", "starting_structure": "a calculated one from the Alexandria database"}, "ground_state": {"method": "r²SCAN+U", "program": "dft", "energy_above_hull_meV_per_atom": 48, "magnetic_order": "ferromagnetic", "kind_of_order_is_decided_in_this_method": false}, "notes_on_the_results": {"notes": ["At Np the calculation gives a quadrupole coupling eQVzz of +30.99 mm/s, from Vzz = +15.8 at 88° to its shortest bond (to Br) and η = 0.71, with Vzz in 10²¹ V/m².", "No quadrupole coupling is given as a value, since the f shell may be partly filled, and this calculation can't be relied on for which of its orbitals are filled.", "No hyperfine field is given, since at Np it usually comes mostly from the 5f electrons' orbital moment, which needs spin–orbit coupling.", "The remaining notes are on the crystal's structure and ground state.", "The magnetic order is undecided, since the lowest states are too close to rank with confidence.", "The gap depends on the order: in r²SCAN+U and on the same k-points, another state, with opposed spins and no net moment, has a gap that is 0.12 eV wider.", "The electrons with a U may settle in several states, and this is the lowest that a search found in this cell."]}, "run_times": {"this_property": ["r²SCAN single point (12 atoms, 24 k-points, spin-polarised): 1.9 min on 4 vCPUs (Intel Xeon).", "r²SCAN single point (12 atoms, 96 k-points, spin-polarised): 78 s on 16 vCPUs (Intel Xeon).", "r²SCAN single point with electric field gradients (12 atoms, 96 k-points, spin-polarised, 800 eV cutoff): 2.2 min on 16 vCPUs (Intel Xeon).", "Together these used 63 vCPU-minutes."]}}